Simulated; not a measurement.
{"formula": "Eu2GeSe4", "space_group": "P2_1", "property": "effective masses", "method": {"name": "r²SCAN+rVV10 without spin–orbit coupling or phonons, as the bare bands' conductivity masses, averaged over each edge's carriers at 300 K", "program": "The DFT code and BoltzTraP2 26.3.1", "known_error": "We have no test on magnets or on bands as narrow as its holes', whose masses depend strongly on the functional, and whose real carriers often hop as small polarons."}, "notes": ["A carrier's mass is the harmonic mean over directions.", "The distance to the next band is the least at one k-point, among the states within 0.1 eV of the edge.", "A density-of-states mass is that of one band with both spins which would hold as many carriers.", "Spin–orbit coupling on its heavy atoms can change the masses markedly.", "The moments are held in their order, which a real crystal may have lost at 300 K. Another order, even of nearly the same energy, can halve or double a heavy mass.", "Values are capped at 50 mₑ. A heavier mass is only rough, and the interpolation's noise can make it far too light.", "r²SCAN+rVV10 puts europium's filled 4f states too high, so the holes here may be theirs where a real crystal's aren't.", "Coordinates of k are in the reciprocal axes of the conventional cell.", "The remaining notes are on the crystal's structure and ground state.", "A real form can lie above another if it is made at high pressure or temperature. DFT can also misrank two forms, as r²SCAN puts rutile above anatase, and hcp Co above bcc.", "r²SCAN can make the volume of a compound of divalent Eu 5% too small.", "r²SCAN puts europium's filled 4f states too high, so the real gap may be much wider than r²SCAN's.", "r²SCAN+rVV10 can choose the wrong magnetic order, or give one to a crystal that really has none."], "caution": "Some of these results are doubtful; see the notes after them.", "values": {"electron_mass_mₑ": 1.0, "electron_masses_by_direction_mₑ": {"along b": 0.7, "at 6° from the normal to the ab plane": 0.92, "at 6° from a": 2.2}, "electron_density_of_states_mass_mₑ": 0.65, "effective_density_of_conduction_states_at_300_K_per_cm3": 1.3e+19, "conduction_bottom_at": "Γ", "distance_to_the_next_conduction_band_of_its_spin_eV": 0.1, "distance_to_the_conduction_bottom_of_the_other_spin_eV": 0.14, "hole_mass_mₑ": "over 50", "hole_masses_by_direction_mₑ": {"at 7° from c": 47, "along b": "over 50", "at 7° from the normal to the bc plane": "over 50"}, "hole_density_of_states_mass_mₑ": 22, "effective_density_of_valence_states_at_300_K_per_cm3": 2.6e+21, "valence_top_at": "near k = (0, 0.43, 0)", "distance_to_the_next_valence_band_of_its_spin_eV": 0.0, "distance_to_the_valence_top_of_the_other_spin_eV": 1.81}, "structure": {"cell": {"a": 6.881, "b": 7.07, "c": 8.227, "beta": 107.81}, "sites": [["Eu", "2a", 0.2247, 0, 0.0562], ["Eu", "2a", 0.2501, 0.9863, 0.5626], ["Ge", "2a", 0.2338, 0.5304, 0.8065], ["Se", "2a", 0.0206, 0.2693, 0.2623], ["Se", "2a", 0.0231, 0.259, 0.7508], ["Se", "2a", 0.4217, 0.5848, 0.0953], ["Se", "2a", 0.4254, 0.5686, 0.6135]], "relaxed_in": "r²SCAN+rVV10", "starting_structure": "a measured one from the Crystallography Open Database"}, "ground_state": {"method": "r²SCAN+rVV10", "program": "dft", "energy_above_hull_meV_per_atom": 23, "magnetic_order": "ferromagnetic"}, "notes_on_the_results": {"notes": ["Holes, whose edge lies at a point near k = (0, 0.43, 0): 46.6 mₑ at 7° from c, 110 along b and 160 at 7° from the normal to the bc plane, with a harmonic mean of 81. Their density-of-states mass, that of one band with both spins which would hold as many carriers as all their valleys do, is 22.0 mₑ. At the edge's own wavevector, the next band of its spin lies 0.01 eV lower. Among the states within 0.1 eV of the edge, that vertical distance falls to zero. The other spin's edge lies about 1.81 eV lower.", "HSE06 puts the valence top near k = (0.33, 0, 0), so the holes' masses may differ from these.", "The gap of these bands, 0.10 eV, is well under HSE06's, 1.59, so their edges may be other states than the real ones, or have other shapes.", "The remaining notes are on the crystal's structure and ground state.", "Another structure of this formula, one built by analogy with a form of Sr₂GeSe₄, in space group Ama2, lies 10 meV per atom below the crystal."]}, "run_times": {"this_property": ["r²SCAN+rVV10 single point with band energies, 6 runs (14 atoms, 120 k-points, spin-polarised): from 38 s (bands at 1 k-point) to 3.2 min (bands at 320 k-points) on 16 vCPUs (AMD EPYC), summing to 12 min.", "BoltzTraP2, band interpolation and Boltzmann transport (14 atoms, 33 bands, 492 irreducible k-points): 14 s on 4 vCPUs (Intel Xeon).", "Together these used 3.3 vCPU-hours."]}}